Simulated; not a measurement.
{"formula": "BaTeO3", "space_group": "P2_1/m", "property": "point defect", "of": {"defect": "interstitial H"}, "method": {"name": "DD-RSH-CAM supercell at one k-point, with the atoms held where r²SCAN left them after a search in PBEsol, and corrected for its size", "program": "VASP 6.6.1, with our DFT code for the band gap and the permittivities, and pydefect 0.10.1 for the correction", "known_error": "This sort of defect wasn't checked systematically, but donors' levels deeper than 0.1 eV were 0.4 eV from measured ones on average, and anion vacancies' 0.2 eV."}, "notes": ["Charges from +1 to −1 were calculated, in a supercell of 60 atoms whose images lie 11.2 Å apart. There, at one mean-value k-point, away from Γ, VASP relaxed twelve defect structures with PBEsol, and then, with r²SCAN, the best at each charge that the defect held. A relaxation stops, often at its first step in the second functional, once it is predicted to gain under 4 meV more in the first or 8 meV in the second, and that gain is counted. One that runs out of steps may have up to 50 meV left. The size correction (after Kumagai and Oba) uses a static permittivity of 8.9 to 19.6 by axis.", "VASP then ran DD-RSH-CAM on four of the defect's structures and on the perfect cell, with the atoms held. Those are the states that were stable in r²SCAN or might become so, and the hybrid hasn't tested any other charge. The valence-band top is the perfect cell's highest level, moved by r²SCAN's step from its k-point to the true top, and the gap of 5.1 eV is DD-RSH-CAM's by our DFT code. These values leave out spin–orbit coupling, which hardly changes the ground state's gap. DD-RSH-CAM's share of exact exchange falls from 100% at short range to 28% at long range, which is the inverse of the crystal's electronic permittivity, and is half way between at 0.4 Å.", "Only its likeliest places were calculated, so a lower one may have been missed. Only the nearest neighbours are listed, so longer bonds may be left out.", "In our tests on nine oxides of Zn, Cd or main-group metals, DD-RSH-CAM's gap was always wider than the measured one, by 0.7 eV on average. So this gap may be too wide, and levels may lie nearer one edge or both than is given.", "The remaining notes are on the crystal's structure and ground state.", "The gap in r²SCAN is typically 20 to 30% too narrow, by our tests."], "caution": "Some of these results are doubtful; see the notes after them.", "structure": {"cell": {"a": 4.638, "b": 5.937, "c": 7.102, "beta": 106.33}, "sites": [["Ba", "2e", 0.1608, 0.25, 0.3107], ["Te", "2e", 0.4292, 0.25, 0.8505], ["O", "2e", 0.8453, 0.25, 0.8872], ["O", "4f", 0.3223, 0.0123, 0.672]], "relaxed_in": "r²SCAN", "starting_structure": "a measured one from the Crystallography Open Database"}, "values": {"host_band_gap_eV": 5.08, "stable_charges": [1, -1], "transition_levels": [{"charges": "+1/-1", "above_valence_band_eV": 4.2, "below_conduction_band_eV": 0.88}]}, "ground_state": {"method": "r²SCAN", "program": "our DFT code", "energy_above_hull_meV_per_atom": 0, "magnetic_order": "none"}, "repeats": [{"of": "the study of a defect in DD-RSH-CAM", "report": ["Our DFT code repeated one DD-RSH-CAM run for each charge that counts, on the structure that was picked from VASP's runs, with its own PAW files. Counting from the valence-band top, it has (+1/−1) at 4.19 eV (4.20 eV). VASP's values are in brackets. The gap, the step from the supercell's k-point to the true valence-band top and the permittivity weren't repeated. Our DFT code's orbitals weren't examined, so VASP's runs decide which states count."], "run_times": {"this_calculation": ["Our DFT code, DD-RSH-CAM single point, 4 runs (1 k-point): from 3.5 min (60 atoms) to 9.4 min (61 atoms, spin-polarised) on 16 vCPUs (AMD EPYC), summing to 24 min.", "pydefect, finite-size charge corrections, 2 runs: 2 s each on 4 vCPUs (AMD EPYC).", "Our DFT code, r²SCAN single point with band energies (10 atoms, 108 k-points, bands at 26 k-points): 16 s on 4 vCPUs (AMD EPYC).", "Together these used 6.4 vCPU-hours."]}}], "notes_on_the_results": {"notes": ["As the Fermi level rises through the gap, the defect's charge goes from +1 to −1. (+1/−1) lies 4.20 eV above the valence-band top and 0.88 eV below the conduction-band bottom. It takes more than one electron at once (negative U), and there the charge 0 lies 0.28 eV higher.", "Counting from the valence-band top, the study from r²SCAN's energies, in HSE06's gap of 3.9 eV, has (+1/0) at 3.03 eV; (0/−1) unsettled at 3.23 eV. That puts (+1/0) 0.86 eV below HSE06's conduction-band bottom. That study's energy at a charge of 0 isn't plain r²SCAN's, whose self-interaction tends to spread a carrier. The trapped electron's energy is taken from its orbital, as calculated in the same structure without that carrier. Not all of that study's levels are settled.", "At a charge of +1, it has 1 O at 0.99 Å. At a charge of −1, it has 2 Te at 1.96 to 2.02 Å.", "With self-interaction taken out, the study in r²SCAN traps an electron 0.86 eV from the conduction-band bottom, at a charge of 0. Methods can differ by half an eV or more on such a carrier, even on one structure."]}, "run_times": {"this_property": ["Our DFT code, r²SCAN DFPT permittivity and Born charges with their ground state (10 atoms, 48 k-points, further k-points of its own for the field's response): 20 s on 16 vCPUs (AMD EPYC).", "Our DFT code, RPA@r²SCAN dielectric matrix at one q-point with its ground state (10 atoms, 4 k-points, 783 empty bands, 150 eV screening cutoff): 14 s on 16 vCPUs (AMD EPYC).", "Our DFT code, DD-RSH-CAM single point (10 atoms, 36 k-points): 37 s on 16 vCPUs (AMD EPYC).", "Our DFT code, DD-RSH-CAM's screened stand-in single point with band energies (10 atoms, 36 k-points, bands at 4 k-points): 66 s on 16 vCPUs (AMD EPYC).", "Our DFT code, r²SCAN single point (10 atoms, 48 k-points): 10 s on 4 vCPUs (Intel Xeon 6975P-C).", "Our DFT code, HSE06 single point with band energies (10 atoms, 36 k-points, bands at 4 k-points): 57 s on 16 vCPUs (AMD EPYC).", "Our DFT code, r²SCAN single point with band energies (10 atoms, 108 k-points, bands at 4 k-points): 12 s on 4 vCPUs (AMD EPYC).", "Our DFT code, r²SCAN DFPT Γ-point phonons, permittivity and Born charges with their ground state (10 atoms, 48 k-points, further k-points of its own for the field's response): 4.5 min on 4 vCPUs (AMD EPYC 7R43).", "Our DFT code, r²SCAN DFPT Γ-point phonons with their ground state (10 atoms, 200 k-points): 18 s on 16 vCPUs (AMD EPYC 9R45).", "pydefect, finite-size charge corrections, 20 runs: 2 to 3 s each on 4 vCPUs, summing to 44 s.", "Its runs, timed or not, include those on the perfect crystal, and the semilocal search for the defect's structures."]}}